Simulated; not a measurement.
{"formula": "Pt4BiP", "space_group": "C2/m", "property": "orbital make-up of the electronic states", "method": {"name": "r²SCAN, with Löwdin's projections of the states", "program": "our DFT code", "known_error": "In our tests on 61 crystals, our DFT code and VASP agreed within 0.05 eV on a centre and 1 point on a share nine times in ten, but another choice of orbitals often changes a share by 10 to 60% of itself, and typically moves a centre by 0.1 eV, or by 0.3 for an early metal's d and 0.7 for a metal's p."}, "notes": ["Our DFT code projects the states on free atoms' orbitals, made orthogonal by Löwdin's method, and our own script averages over energy, so counts and shares are approximate.", "A shell's centre is the mean energy of the middle 80% of its filled states, over all its element's atoms, and its marks are the means around their 10% and 90% points. Its count includes its share of the bonds, so a formally empty shell has one too.", "Energies are from the Fermi level, and states are counted down to −12 eV, or −17 for Bi 6s, Bi 6p and P 3p. A shell may have gaps between its marks, so its centre is a mean and needn't be a level. Weight in a distant band can pull a mark far out, and the centre too.", "Densities of states are of both spins, and are converged to about 5%, except beside narrow peaks and in dips. Those at the Fermi level are averaged over about 0.1 eV, so beside a steep edge they take in its tail.", "The rest of the states lies in shells that aren't named, such as most elements' outer s, or in no orbital, as between the atoms. Most metals' empty p shells aren't projected on, so their neighbours' counts and shares take in part of that weight.", "These states are calculated without spin–orbit coupling, which would split Bi 6p and Pt 5d."], "values": {"filled_shells": {"Pt 5d": {"electrons_per_atom": 9.0, "centre_eV": -3.58, "lower_mark_eV": -6.0, "upper_mark_eV": -1.4}, "Bi 6s": {"electrons_per_atom": 1.9, "centre_eV": -10.82, "lower_mark_eV": -12.7, "upper_mark_eV": -3.3}, "Bi 6p": {"electrons_per_atom": 2.8, "centre_eV": -4.24, "lower_mark_eV": -7.5, "upper_mark_eV": -0.9}, "P 3p": {"electrons_per_atom": 3.3, "centre_eV": -6.1, "lower_mark_eV": -8.1, "upper_mark_eV": -1.7}}, "states_at_the_fermi_level_per_eV_per_atom": 0.36, "mean_states_per_eV_per_atom_in_ranges_from_the_fermi_level": {"−1.5 to 0 eV": 0.61, "−0.3 to 0 eV": 0.35, "0 to 0.3 eV": 0.47, "0 to 1.5 eV": 0.44}, "shares_at_the_fermi_level_percent": {"Pt 5d": 56, "Bi 6p": 14, "P 3p": 10, "the rest": 19}, "states_at_the_fermi_level_per_eV_per_atom_of_its_element": {"Pt 5d": 0.31, "Bi 6s": 0.007, "Bi 6p": 0.31, "P 3p": 0.22}}, "structure": {"cell": {"a": 10.467, "b": 5.771, "c": 7.654, "beta": 113.67}, "sites": [["Pt", "4g", 0, 0.2434, 0], ["Pt", "4i", 0.2536, 0, 0.247], ["Pt", "8j", 0.1024, 0.2408, 0.4148], ["Bi", "4i", 0.1802, 0, 0.7828], ["P", "4i", 0.4541, 0, 0.2058]], "relaxed_in": "r²SCAN", "starting_structure": "a calculated one from the Alexandria database"}, "ground_state": {"method": "r²SCAN", "program": "our DFT code", "energy_above_hull_meV_per_atom": 75, "magnetic_order": "none"}, "notes_on_the_results": {"notes": ["Within 1.5 eV of the Fermi level the density of states, per eV and atom and averaged over about 0.1 eV, is highest (1.00) at the lower end of that range. Within 1.5 eV of the Fermi level it is lowest (0.31) at −0.10 eV."]}, "run_times": {"this_property": ["Our DFT code, r²SCAN single point with density of states (12 atoms, 320 k-points, 1,960-point k-mesh for the density of states): 49 s on 16 vCPUs (AMD EPYC)."]}}